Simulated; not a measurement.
{"formula": "ErCuIn", "space_group": "P-62m", "property": "optical response and colour of a metal", "method": {"name": "r²SCAN", "program": "our DFT code", "known_error": "In our tests on 21 metals, its reflectance near 633 nm missed the measured one by 4 percentage points in the median, but by 19 to 28 in copper, TiN and AuAl₂, and in an earlier test by 38 in VN."}, "notes": ["The spectrum is that of independent particles, without local fields or spin–orbit coupling. The free electrons' damping isn't calculated, but taken as 0.1 eV. The transitions between bands are smeared by 0.1 eV, and their lifetimes, which would smooth peaks and dips, are left out.", "A reflectance is a flat surface's at normal incidence, and the colour is that of its mirror reflection in daylight. They and ε are means over polarisations. The film is free-standing and has that mean ε, and the sunlight is AM1.5G. The sphere is far smaller than the wavelength, and a value for a range is a mean over photon energy. The dip is the lowest clear local minimum from 390 to 750 nm, and its place is only rough.", "r²SCAN puts the filled d bands of Cu too high, so any transitions from them begin too low, in a true metal by some tenths of an eV. The 4f electrons of Er are held in the core, so every transition from or to them is missing.", "The lowest plasmon is taken as the first energy at which ε₁ rises through zero with an ε₂ under 2, or under 5 if that zero is sharp. The strongest peak of energy loss can lie far higher. Over 8 eV ε₁ often grazes zero, so the plasmon can be many eV wide, and another zero could have counted. Its energy hasn't been tested against measurement.", "The remaining notes are on the crystal's structure and ground state.", "Er is calculated as trivalent, with its 4f electrons held in the core, so their moment and levels are left out. Its PAW file is pslibrary's, regenerated with an added f projector that was set by agreement with VASP."], "values": {"unscreened_plasma_energy_of_free_electrons_eV": 3.89, "least_unscreened_plasma_energy_over_polarisations_eV": 2.55, "polarisation_of_plasmon_and_onset": "along c", "lowest_plasmon_eV": 13.48, "interband_onset_eV": null, "reflectance_percent": {"450 nm": 50, "550 nm": 55, "633 nm": 54, "650 nm": 56}, "permittivity_at_633_nm": {"ε1": -1.5, "ε2": 16}, "dip_in_reflectance": {"wavelength_nm": 400, "reflectance_percent": 46}, "interband_ε2": {"0.5 eV": 23, "0.75 eV": 42, "1 eV": 36, "1.25 eV": 31, "1.5 eV": 30, "2 eV": 15, "3 eV": 13, "5 eV": 6.1}, "plasmonic_quality_−ε1/ε2_at_633_nm": 0.1, "colour_CIELAB": {"L*": 78, "a*": -1, "b*": 4, "C*": 4}, "sunlight_absorbed_by_an_opaque_piece_percent": 42, "daylight_through_a_10_nm_film_percent": 25, "width_of_hyperbolic_range_eV": 0.0, "absorption_of_a_small_sphere_in_water_um2_per_um3": {"400 to 700 nm": 17, "700 to 1350 nm": 4.8}, "mean_interband_ε2_from_800_to_2500_nm": 34}, "structure": {"cell": {"a": 7.424, "c": 3.825}, "sites": [["Er", "3f", 0.4094, 0, 0], ["Cu", "1a", 0, 0, 0], ["Cu", "2d", "1/3", "2/3", 0.5], ["In", "3g", 0.7431, 0, 0.5]], "relaxed_in": "r²SCAN", "starting_structure": "a calculated one from the Materials Project"}, "ground_state": {"method": "r²SCAN", "program": "our DFT code", "energy_above_hull_meV_per_atom": 0, "magnetic_order_without_4f_moments": "none"}, "notes_on_the_results": {"notes": ["The free electrons' plasma energy is 3.89 eV (2.6 across c and 5.7 along c). The plasmon is given for light polarised along c, where the crystal conducts best. That polarisation's ε₁ first rises through zero at 1.32 eV, but with an ε₂ of 22 that is too damped to count as a plasmon. The lowest zero that is sharp, or has little loss, is the plasmon at 13.48 eV.", "Up to 8 eV, the mean ε₂ of the transitions between bands has a local peak of 46 at 0.8 eV. For light polarised along c, the ε₂ of the transitions between bands is already over 1 at 0.3 eV, the lowest energy that is looked at, so no onset is given. A clear window, in which it stays under 1 just above the plasmon, is looked for only where the plasmon lies under 5 eV.", "At 633 nm, by axis, ε is 2.0 + 17i across c and −8.5 + 13i along c. Depending on the polarisation, it reflects 50% across c and 63% along c, a contrast of 13 points.", "The absorption of a small sphere of it in water has no strong, clear peak between 0.5 and 5 eV, but rises to 88 μm² per μm³ by 5 eV. The sphere's plasmon needs ε₁ near −3.5 and a small ε₂.", "From 0.33 eV to 1.31 eV, ε₁ is negative for one polarisation and positive for another, and that is the widest of several such stretches. But to count as hyperbolic it has to be larger in size than ε₂ in both, and no such range is 0.05 eV wide. Within that stretch it comes nearest at 0.64 eV, where ε is 36 + 40i across c and −43 + 24i along c."]}, "run_times": {"this_property": ["Our DFT code, r²SCAN single point with independent-particle optics (9 atoms, 396 k-points, 68 empty bands): 41 min on 4 vCPUs (AMD EPYC)."]}}